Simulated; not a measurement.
{"formula": "CaAuF4", "space_group": "I4/mcm", "property": "dielectric response", "method": {"name": "r²SCAN finite displacements for the vibrations and the Born charges, by forces and Berry phases, and HSE06 perturbation theory for the electronic permittivity, at 0 K, in its magnetic order", "program": "dft", "known_error": "In our tests of this method on magnetic insulators in which HSE06 gave a value, most of them with a U, the electronic permittivity was typically 5% from the measured one (12 crystals, whose mean errors reached 10%), and the static one typically 7% (15, many measured at room temperature, whose mean errors reached 21%), but no tested crystal had a moment on a 4d or 5d metal."}, "notes": ["Perturbation theory here doesn't take r²SCAN with spin, so the electronic permittivity is HSE06's, on the same structure.", "The indices and the reflectance, at normal incidence, hold well below the gap and above the vibrations, and the polarisability is by Clausius and Mossotti's relation. A single permittivity is a mean over directions, and the single index and the reflectance follow from the mean electronic permittivity. The principal indices are listed lowest first, and the birefringence is their spread.", "Tensors have x along a and y in the plane of a and b, and a Born tensor is that of the atom at its site's listed position, with a row for each direction of the field.", "The listed frequencies are harmonic, at Γ and transverse, with each degenerate set given once. Stability away from Γ wasn't calculated.", "The values leave out spin–orbit coupling.", "The remaining notes are on the crystal's structure and ground state.", "With spin–orbit coupling a gap in r²SCAN is usually too narrow, so it needn't be nearer the real one than the gap without.", "r²SCAN can choose the wrong magnetic order, or give one to a crystal that really has none."], "caution": "The crystal's structure or ground state is in some doubt; see the notes after the results.", "structure": {"cell": {"a": 5.525, "c": 11.099}, "sites": [["Ca", "4a", 0, 0, 0.25], ["Au", "4d", 0, 0.5, 0], ["F", "16l", 0.1859, 0.6859, 0.1388]], "relaxed_in": "r²SCAN", "starting_structure": "a calculated one from the Alexandria database"}, "values": {"static_permittivity": 6.59, "electronic_permittivity": 2.65, "ionic_permittivity": 3.95, "refractive_index": 1.63, "principal_refractive_indices": [1.597, 1.597, 1.683], "birefringence": 0.086, "reflectance_below_the_gap": 0.057, "electronic_polarisability_Å3_per_formula_unit": 7.16, "static_permittivity_tensor": [[6.31, 0, 0], [0, 6.31, 0], [0, 0, 7.16]], "electronic_permittivity_tensor": [[2.55, 0, 0], [0, 2.55, 0], [0, 0, 2.83]], "born_charges_e": [{"site": "Ca", "mean": 2.59, "tensor": [[2.5, 0, 0], [0, 2.5, 0], [0, 0, 2.75]]}, {"site": "Au", "mean": 2.12, "tensor": [[1.9, 0.63, 0], [0.63, 1.9, 0], [0, 0, 2.58]]}, {"site": "F", "mean": -1.18, "tensor": [[-1.1, -0.14, -0.35], [-0.14, -1.1, -0.35], [-0.32, -0.32, -1.33]]}], "infrared_active_frequencies_cm-1": [87, 138, 168, 184, 243, 294, 381, 385], "permittivity_that_each_adds": [0.07, 0.0, 0.18, 1.01, 0.75, 1.08, 0.51, 0.34], "other_optical_frequencies_cm-1": [83, 133, 163, 183, 183, 186, 210, 229, 233, 252, 281, 330, 332, 394, 472, 473], "highest_polar_longitudinal_frequency_cm-1": 503}, "ground_state": {"method": "r²SCAN", "program": "dft", "energy_above_hull_meV_per_atom": 63, "magnetic_order": "antiferromagnetic"}, "notes_on_the_results": {"notes": ["Of the 3.95 that the ions add to the mean permittivity, 1.08 comes from the vibration at 294 cm⁻¹ (kinetic energy 71% F and 28% Ca), 1.01 from that at 184 cm⁻¹ (76% F and 24% Ca) and 0.75 from that at 243 cm⁻¹ (86% Ca). The lowest vibration that adds 0.1 or more is at 168 cm⁻¹ (86% F and 13% Au), and adds 0.18. The polar vibrations' mean frequency, weighted by what each adds and taken over inverse squares, is 240 cm⁻¹. That leaves out those under 168 cm⁻¹, which together add only 0.07.", "The lowest optical vibration's kinetic energy is 80% Au and 20% F, and the highest one's 100% F.", "The structure's symmetry forbids piezoelectricity.", "For comparison, the crystal was relaxed again and calculated wholly in PBEsol, with a U of 2.5 eV on Au. Its volume there is 0.6% smaller. Its gap on the k-mesh is then 1.56 eV. That gives a mean electronic permittivity of 3.18 and a static one of 7.50, with the lowest vibration at 76 cm⁻¹. That relaxation, and any run in PBEsol with phonons or Berry phases, count in this record's times, but not in its values.", "The remaining notes are on the crystal's structure and ground state.", "Without a U, the gap in r²SCAN of a compound with moments on an open d shell can be several times too narrow."]}, "run_times": {"this_property": ["r²SCAN finite-difference Γ-point phonons with their ground state (24 atoms, 75 k-points, spin-polarised): 4.8 min on 16 vCPUs (Intel Xeon).", "r²SCAN single point with Berry-phase polarisation, 9 runs (24 atoms, 108 k-points, spin-polarised): 15 to 74 s each on 16 vCPUs (Intel Xeon), summing to 6.8 min.", "HSE06 single point (24 atoms, 16 k-points, spin-polarised): 35 s on 16 vCPUs (Intel Xeon).", "HSE06 DFPT permittivity and Born charges with their ground state (24 atoms, 16 k-points, further k-points of its own for the field's response, spin-polarised): 4.0 min on 32 vCPUs (Intel Xeon).", "PBEsol+U single point, 5 runs (24 atoms, spin-polarised): from 17 s (16 k-points, light settings) to 51 s (128 k-points) on 4 vCPUs (Intel Xeon), summing to 2.6 min.", "PBEsol+U search for the lowest filling of the orbitals, 2 runs (24 atoms, 8 k-points, spin-polarised, light settings): 14 to 16 s each on 4 vCPUs (Intel Xeon).", "PBEsol+U relaxation (24 atoms, 32 k-points, spin-polarised, 5 steps): 14 s on 16 vCPUs (Intel Xeon).", "PBEsol+U single point with band energies, 3 runs (24 atoms, 128 k-points, spin-polarised): from 12 s (bands at 6 k-points) to 41 s (bands at 33 k-points) on 16 vCPUs (Intel Xeon), summing to 82 s.", "PBEsol+U DFPT Γ-point phonons, permittivity and Born charges with their ground state (24 atoms, 75 k-points, further k-points of its own for the field's response, spin-polarised): 2.9 min on 16 vCPUs (Intel Xeon).", "Together these used 6.8 vCPU-hours."]}}